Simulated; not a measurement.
{"formula": "C10H11Cl2N3Pd", "space_group": "P-1", "property": "refractive index and optical absorption", "method": {"name": "r²SCAN+rVV10 by independent particles, moved to HSE06's gap, without excitons, local fields, phonons or spin–orbit coupling", "program": "dft", "known_error": "In our tests on three crystals of molecules or rare-gas atoms the refractive index was 6 to 9% too high, partly because their relaxed cells are denser than the measured ones."}, "notes": ["If this gap lies between the filled and the empty d levels of Pd, excitations within that shell can absorb light far below it.", "The onsets rest on HSE06's gap, which is too narrow in such crystals, and leave out excitons, which lower a real edge and so take back much of that error, or reverse it. In our two tests, that gap lay 0.3 and 0.4 eV above the measured edge of absorption.", "Coordinates of k are in the reciprocal axes of the conventional cell.", "The remaining notes are on the crystal's structure and ground state.", "In a crystal of molecules, the gap in r²SCAN+rVV10 was typically 35 to 45% narrower than by G₀W₀ in our tests."], "caution": "The crystal's structure or ground state is in some doubt; see the notes after the results.", "values": {"refractive_index_at_long_wavelengths": 1.8, "electronic_permittivity": 3.25, "refractive_index_at_589_nm": 1.84, "refractive_index_at_589_nm_by_polarisation": {"at 22° from a": 1.68, "at 30° from c": 1.9, "nearly perpendicular to the ac plane": 1.93}, "birefringence_at_long_wavelengths": 0.226, "birefringence_at_589_nm": 0.25, "abbe_number": 26, "onset_of_direct_absorption_at_1_per_μm_eV": 4.29, "onset_above_band_gap_eV": 0.14, "onset_of_direct_absorption_at_10_per_μm_eV": 4.63, "direct_absorption_at_589_nm_per_μm": 0, "efficiency_of_an_ideal_solar_cell_0.5_μm_thick_by_direct_absorption_percent": 0.0}, "structure": {"cell": {"a": 7.939, "b": 8.574, "c": 9.075, "alpha": 103.38, "beta": 98.49, "gamma": 97.65}, "sites": [["Pd", "2i", 0.2273, 0.0048, 0.4226], ["C", "2i", 0.0987, 0.324, 0.3747], ["C", "2i", 0.1286, 0.2548, 0.0938], ["C", "2i", 0.186, 0.1315, 0.0029], ["C", "2i", 0.193, 0.0802, 0.2352], ["C", "2i", 0.2519, 0.3644, 0.5035], ["C", "2i", 0.3021, 0.8823, 0.0405], ["C", "2i", 0.3099, 0.524, 0.5889], ["C", "2i", 0.4482, 0.5589, 0.7108], ["C", "2i", 0.4669, 0.2764, 0.6493], ["C", "2i", 0.4716, 0.5675, 0.2592], ["N", "2i", 0.1348, 0.221, 0.2356], ["N", "2i", 0.2259, 0.026, 0.0922], ["N", "2i", 0.3288, 0.2421, 0.5351], ["H", "2i", -0.012, 0.2594, 0.4084], ["H", "2i", 0.0663, 0.4357, 0.349], ["H", "2i", 0.0807, 0.3596, 0.0693], ["H", "2i", 0.1982, 0.1069, 0.8832], ["H", "2i", 0.2417, 0.7842, 0.0829], ["H", "2i", 0.2494, 0.6206, 0.5575], ["H", "2i", 0.2789, 0.8496, 0.9151], ["H", "2i", 0.36, 0.5473, 0.1686], ["H", "2i", 0.441, 0.9091, 0.0861], ["H", "2i", 0.4943, 0.6837, 0.7778], ["H", "2i", 0.4725, 0.8254, 0.334], ["Cl", "2i", 0.0818, 0.742, 0.2964], ["Cl", "2i", 0.2944, 0.9283, 0.6573]], "relaxed_in": "r²SCAN+rVV10", "starting_structure": "a measured one from the Crystallography Open Database"}, "ground_state": {"method": "r²SCAN+rVV10", "program": "dft", "energy_above_hull_meV_per_atom": 239, "magnetic_order": "none"}, "notes_on_the_results": {"notes": ["Every transition is moved up by 1.15 eV, which makes the least direct gap 4.17 eV, as in HSE06. The band gap in HSE06 is 4.15 eV, and without phonons nothing is absorbed between the two.", "The transition across r²SCAN+rVV10's least direct gap, at a point near k = (0.36, −0.51, 0.41), is forbidden or nearly so: its Kane energy 2|p|²/m is under 0.01 eV. The first transition at that point whose mean Kane energy is 1 eV or more lies 1.60 eV higher.", "Some polarisation reaches 1 per μm at 4.26 eV, and at 4.34 eV all of them do, a spread of 0.09 eV. The first polarisation lies at 28° from a and the last at 40° from c, 60° apart.", "Up to 11 eV, the mean ε₂, smoothed by 0.1 eV, has peaks of 1.6 at 4.8 eV, 5.5 at 6.1 eV, 5.2 at 6.7 eV and 2.9 at 7.8 eV.", "The remaining notes are on the crystal's structure and ground state.", "Its volume ends 6% smaller and its cell's a ends 6% shorter than in the measured structure from which it began. The calculation leaves out thermal and zero-point expansion."]}, "run_times": {"this_property": ["HSE06 single point with band energies (54 atoms, 18 k-points, bands at 8 k-points): 48 s on 32 vCPUs (Intel Xeon).", "r²SCAN+rVV10 single point with independent-particle optics (54 atoms, 36 k-points, 245 bands, k·p interpolation between the k-points): 31 s on 16 vCPUs (AMD EPYC).", "r²SCAN+rVV10 single point with independent-particle optics (54 atoms, 36 k-points, 1 k-point for the optics, 88 empty bands): 21 s on 16 vCPUs (AMD EPYC).", "Together these used 39 vCPU-minutes."]}}